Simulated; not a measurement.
{"material": "amorphous Al₀.₆Zn₀.₄O₁.₃ on 4H-SiC", "family": "amorphous insulators on GaN and silicon carbide", "design": {"channel": "4H-SiC", "host": "Al", "guest": "Zn", "share": 0.4, "nitrogen": 0}, "what": "one cell of amorphous Al₀.₆Zn₀.₄O₁.₃", "formula": "Al34Zn23O74", "method": "Quenched from the melt with the learned potential PET-MAD, which also gave the vibrations, and relaxed with its cell in r²SCAN (our DFT code). The gap with vibrations is from one snapshot, so its difference from the gap at rest is noisy. A gap is at Γ. It passes over one filled level for every 20 anions, and up to as many empty ones that are spread over fewer than ten atoms. The optical permittivity is from r²SCAN in VASP.", "check_against_measurements": {"summary": "Barriers for holes were compared with 18 photoemission values from three groups, mostly of simple oxides on GaN. A change of insulator within one group's values was 0.63 eV off, against 1.03 eV for predicting no change, but among the metal oxides alone it was hardly better than predicting no change. Barriers for electrons failed the same check (1.6 eV off, no better than no change), and oxynitrides, the interface's own dipole and the other properties are unchecked.", "properties": {"barrier for holes": {"bar": "missed, with an error in a change of 0.63 eV, where 0.5 was allowed and predicting no change gives 1.03", "least_change_taken_as_resolved": "0.65 eV"}}, "failed": {"barrier for electrons": "an error in a change of 1.63 eV, against a bar of 0.50 and 1.60 for predicting no change"}}, "known_limit": "Against 12 measured cases on GaN and SiC, ten of this method's conduction edges were within about 0.8 eV, as often high as low. MgO's was about 3 eV too low, and that of an oxide of Al and Ti 1.5 eV too high. So a change in the barrier for electrons between insulators was no better than predicting none.", "caveats": ["By our own rule, a cell is partly crystallised if its cations' strongest Bragg peak is over half a perfect crystal's. Glassy ones have 0.15 to 0.4 of it, and some lie between.", "The hybrid's gaps of these glasses can miss those of real films by about 2 eV either way. Silica's is 9.9 eV against a measured 8.9 (Afanas'ev and Stesmans, 2000), and MgO's barriers on GaN are 2.3 eV for holes and 0.1 for electrons, against a measured 1.2 and 2.8 (Supardan and colleagues, 2019)."], "quench_ps": 14.7, "partly_crystallised": false, "density_g_cm3": 3.543, "optical_permittivity_zz": 2.856, "gap_ev": {"r2scan": 3.035, "hse06": 4.256, "dielectric_dependent_pbe0": 6.009, "dielectric_dependent_pbe0_with_vibrations": 5.638}, "cations": {"Al": {"anions_around": 4.147, "median_bond_angstrom": 1.773}, "Zn": {"anions_around": 3.739, "median_bond_angstrom": 1.969}}, "largest_force_left_ev_angstrom": 0.033, "structure_from_learned_potential": {"lattice_angstrom": [[11.897, 0.0, 0.0], [0.0, 11.897, 0.0], [0.0, 0.0, 11.897]], "sites_fractional": [["Zn", 0.356, 0.0951, 0.8309], ["O", 0.0802, 0.6229, 0.7312], ["Al", 0.8425, 0.0349, 0.8567], ["Zn", 0.1073, 0.3002, 0.3714], ["O", 0.8174, 0.3284, 0.9141], ["O", 0.1299, 0.1825, 0.0854], ["Al", 0.2516, 0.3483, 0.6033], ["O", 0.892, 0.7928, 0.1125], ["O", 0.1539, 0.5898, 0.3517], ["O", 0.9939, 0.8266, 0.6147], ["Zn", 0.9457, 0.056, 0.3748], ["Zn", 0.1904, 0.8425, 0.925], ["Al", 0.173, 0.0883, 0.4404], ["O", 0.5814, 0.6746, 0.5398], ["O", 0.6039, 0.582, 0.819], ["O", 0.4878, 0.749, 0.8728], ["Al", 0.2532, 0.2967, 0.8625], ["Al", 0.7092, 0.6487, 0.6074], ["O", 0.2009, 0.8302, 0.7634], ["O", 0.9944, 0.7709, 0.3604], ["Zn", 0.4945, 0.5779, 0.2256], ["Zn", 0.9043, 0.2681, 0.7813], ["Al", 0.4469, 0.3513, 0.2587], ["O", 0.6691, 0.0976, 0.3513], ["Zn", 0.718, 0.9555, 0.4109], ["Zn", 0.641, 0.0684, 0.194], ["Al", 0.0518, 0.6687, 0.2677], ["O", 0.3515, 0.5741, 0.7353], ["O", 0.4024, 0.8423, 0.5408], ["O", 0.717, 0.7326, 0.9816], ["Al", 0.5898, 0.0356, 0.8724], ["Al", 0.3835, 0.2021, 0.4819], ["O", 0.2647, 0.6078, 0.156], ["O", 0.1981, 0.484, 0.5737], ["Al", 0.6416, 0.733, 0.856], ["O", 0.1801, 0.5555, 0.8913], ["O", 0.9905, 0.6154, 0.5155], ["O", 0.0969, 0.9588, 0.007], ["O", 0.1712, 0.9366, 0.3968], ["Al", 0.5122, 0.0332, 0.6371], ["O", 0.3895, 0.2929, 0.6053], ["O", 0.1732, 0.3855, 0.2332], ["O", 0.5995, 0.3171, 0.9666], ["O", 0.2091, 0.1573, 0.8514], ["O", 0.9325, 0.3391, 0.1182], ["Zn", 0.5007, 0.2706, 0.7261], ["Al", 0.8359, 0.2585, 0.1988], ["Zn", 0.8427, 0.2959, 0.423], ["O", 0.1363, 0.154, 0.3105], ["O", 0.1925, 0.7194, 0.5517], ["Zn", 0.4518, 0.2952, 0.0127], ["Al", 0.4324, 0.719, 0.0078], ["Al", 0.0758, 0.8792, 0.3007], ["O", 0.1343, 0.7792, 0.2046], ["Al", 0.1096, 0.7572, 0.6719], ["Al", 0.7137, 0.8903, 0.7061], ["Zn", 0.9518, 0.44, 0.2582], ["O", 0.2594, 0.0088, 0.1801], ["O", 0.9643, 0.5825, 0.195], ["Zn", 0.9237, 0.4783, 0.5587], ["O", 0.8773, 0.3404, 0.6468], ["Zn", 0.3849, 0.0037, 0.0785], ["O", 0.3685, 0.2779, 0.1529], ["O", 0.5666, 0.1111, 0.7482], ["O", 0.7005, 0.2871, 0.5003], ["Al", 0.2178, 0.2938, 0.1232], ["Al", 0.9852, 0.8618, 0.0177], ["O", 0.6552, 0.5967, 0.2672], ["O", 0.8667, 0.9353, 0.4568], ["O", 0.7628, 0.497, 0.074], ["Al", 0.1356, 0.593, 0.5], ["Al", 0.2817, 0.7585, 0.176], ["O", 0.8275, 0.9829, 0.7167], ["Al", 0.1254, 0.0748, 0.1832], ["Al", 0.5404, 0.8111, 0.5136], ["O", 0.6441, 0.9024, 0.8374], ["O", 0.0129, 0.9879, 0.2287], ["O", 0.7799, 0.3774, 0.276], ["O", 0.95, 0.1346, 0.8518], ["O", 0.7901, 0.7231, 0.5042], ["Zn", 0.0861, 0.108, 0.9393], ["Zn", 0.3316, 0.8578, 0.6831], ["O", 0.0457, 0.7535, 0.9362], ["Zn", 0.645, 0.4356, 0.867], ["O", 0.5561, 0.4156, 0.1861], ["Al", 0.603, 0.1981, 0.4333], ["Al", 0.7177, 0.2345, 0.9785], ["O", 0.6369, 0.3515, 0.7274], ["Zn", 0.6882, 0.6863, 0.3865], ["Zn", 0.5493, 0.8486, 0.2211], ["O", 0.2377, 0.3626, 0.9944], ["O", 0.9415, 0.54, 0.9448], ["Al", 0.8776, 0.425, 0.0104], ["O", 0.6099, 0.9198, 0.6002], ["O", 0.4646, 0.0448, 0.9511], ["Al", 0.4557, 0.6018, 0.8279], ["Al", 0.245, 0.5107, 0.2654], ["O", 0.8636, 0.9316, 0.9586], ["Al", 0.7684, 0.8526, 0.0492], ["Zn", 0.8547, 0.6384, 0.0684], ["Al", 0.6924, 0.4698, 0.2012], ["O", 0.3129, 0.8082, 0.034], ["O", 0.3813, 0.0078, 0.6988], ["O", 0.8916, 0.1887, 0.3122], ["O", 0.474, 0.7211, 0.1496], ["Al", 0.3456, 0.9823, 0.2997], ["O", 0.5126, 0.1268, 0.5265], ["O", 0.9796, 0.3908, 0.4148], ["Al", 0.7305, 0.3705, 0.621], ["O", 0.2071, 0.374, 0.7461], ["O", 0.4786, 0.2653, 0.3745], ["O", 0.6729, 0.9212, 0.1341], ["O", 0.7219, 0.7427, 0.7235], ["O", 0.7185, 0.1037, 0.9098], ["Zn", 0.9499, 0.9859, 0.6003], ["O", 0.7329, 0.1908, 0.1194], ["O", 0.7581, 0.5125, 0.5914], ["O", 0.3994, 0.2703, 0.8572], ["Al", 0.2114, 0.5308, 0.7431], ["O", 0.419, 0.5743, 0.9717], ["O", 0.3814, 0.4779, 0.3052], ["Al", 0.049, 0.6173, 0.8825], ["O", 0.2227, 0.2479, 0.4922], ["Zn", 0.2725, 0.8129, 0.4487], ["O", 0.475, 0.0015, 0.221], ["O", 0.3419, 0.8273, 0.2978], ["Al", 0.9311, 0.7602, 0.4955], ["Zn", 0.2715, 0.5228, 0.0133], ["O", 0.0434, 0.0852, 0.5148], ["O", 0.604, 0.8393, 0.3792], ["O", 0.3266, 0.076, 0.4171]]}, "structure_after_r2scan": {"lattice_angstrom": [[12.026, -0.094, 0.142], [-0.094, 11.905, -0.168], [0.142, -0.168, 11.806]], "sites_fractional": [["Zn", 0.3558, 0.0972, 0.8312], ["O", 0.0845, 0.628, 0.7369], ["Al", 0.8441, 0.0332, 0.8574], ["Zn", 0.1048, 0.2931, 0.3698], ["O", 0.8205, 0.3285, 0.9099], ["O", 0.1323, 0.1798, 0.0868], ["Al", 0.2512, 0.3492, 0.6039], ["O", 0.8844, 0.7939, 0.1137], ["O", 0.1573, 0.5872, 0.358], ["O", 0.993, 0.8241, 0.6185], ["Zn", 0.9476, 0.0637, 0.3697], ["Zn", 0.1924, 0.8447, 0.9342], ["Al", 0.1686, 0.0861, 0.4393], ["O", 0.5854, 0.6745, 0.5335], ["O", 0.6003, 0.583, 0.8131], ["O", 0.486, 0.7494, 0.8727], ["Al", 0.2536, 0.2981, 0.8625], ["Al", 0.708, 0.6462, 0.6033], ["O", 0.2003, 0.8378, 0.7695], ["O", 0.9953, 0.7628, 0.3693], ["Zn", 0.4985, 0.5779, 0.2236], ["Zn", 0.9039, 0.2612, 0.7759], ["Al", 0.4476, 0.3501, 0.2584], ["O", 0.6664, 0.1004, 0.3475], ["Zn", 0.7164, 0.9615, 0.4074], ["Zn", 0.6455, 0.0712, 0.1893], ["Al", 0.0588, 0.6625, 0.2748], ["O", 0.3495, 0.5807, 0.733], ["O", 0.4036, 0.8368, 0.5395], ["O", 0.7127, 0.7344, 0.9752], ["Al", 0.5909, 0.0415, 0.8676], ["Al", 0.3798, 0.2005, 0.4808], ["O", 0.2645, 0.6058, 0.1613], ["O", 0.2006, 0.4849, 0.5786], ["Al", 0.6379, 0.7359, 0.8525], ["O", 0.1798, 0.5592, 0.8958], ["O", 0.9951, 0.6048, 0.5244], ["O", 0.0973, 0.9667, 0.0192], ["O", 0.1638, 0.9334, 0.4043], ["Al", 0.5128, 0.0329, 0.6344], ["O", 0.3854, 0.2914, 0.6065], ["O", 0.1762, 0.382, 0.2379], ["O", 0.6011, 0.3191, 0.9645], ["O", 0.2103, 0.1577, 0.8496], ["O", 0.9333, 0.3408, 0.113], ["Zn", 0.4987, 0.2702, 0.7218], ["Al", 0.8358, 0.2604, 0.1924], ["Zn", 0.8365, 0.2921, 0.4177], ["O", 0.1312, 0.1441, 0.3083], ["O", 0.1914, 0.7228, 0.5559], ["Zn", 0.4543, 0.289, 0.0094], ["Al", 0.4314, 0.7169, 0.009], ["Al", 0.07, 0.8751, 0.3084], ["O", 0.1346, 0.7757, 0.2113], ["Al", 0.1091, 0.7629, 0.6788], ["Al", 0.7111, 0.8914, 0.702], ["Zn", 0.954, 0.4372, 0.2585], ["O", 0.264, 0.0087, 0.178], ["O", 0.9692, 0.5804, 0.1994], ["Zn", 0.9227, 0.4685, 0.5586], ["O", 0.8714, 0.3358, 0.6458], ["Zn", 0.3927, 0.0178, 0.0809], ["O", 0.3693, 0.2755, 0.1508], ["O", 0.5694, 0.1145, 0.7437], ["O", 0.6962, 0.2867, 0.4991], ["Al", 0.2201, 0.291, 0.1242], ["Al", 0.9836, 0.8685, 0.0279], ["O", 0.6564, 0.598, 0.2651], ["O", 0.8615, 0.9512, 0.4525], ["O", 0.767, 0.4975, 0.0751], ["Al", 0.1397, 0.5917, 0.5076], ["Al", 0.2796, 0.7573, 0.179], ["O", 0.8271, 0.9802, 0.7166], ["Al", 0.1261, 0.0622, 0.1719], ["Al", 0.5411, 0.8089, 0.5098], ["O", 0.6392, 0.9056, 0.8343], ["O", 0.0135, 0.9765, 0.2272], ["O", 0.7807, 0.3788, 0.2749], ["O", 0.9519, 0.1334, 0.8502], ["O", 0.7958, 0.7185, 0.5027], ["Zn", 0.0845, 0.1118, 0.9379], ["Zn", 0.3333, 0.8519, 0.6855], ["O", 0.0476, 0.7596, 0.9456], ["Zn", 0.6368, 0.4409, 0.8683], ["O", 0.5592, 0.4126, 0.1873], ["Al", 0.5975, 0.1988, 0.4313], ["Al", 0.7182, 0.2386, 0.9734], ["O", 0.6319, 0.3541, 0.7276], ["Zn", 0.6945, 0.6919, 0.3825], ["Zn", 0.5505, 0.8499, 0.2186], ["O", 0.2358, 0.3628, 0.9972], ["O", 0.9445, 0.543, 0.947], ["Al", 0.8802, 0.4261, 0.0071], ["O", 0.6097, 0.9204, 0.5969], ["O", 0.4683, 0.0608, 0.9516], ["Al", 0.4543, 0.603, 0.8241], ["Al", 0.2486, 0.5081, 0.2691], ["O", 0.8666, 0.9344, 0.9617], ["Al", 0.7669, 0.851, 0.0456], ["Zn", 0.8605, 0.6373, 0.0787], ["Al", 0.6939, 0.4685, 0.202], ["O", 0.3112, 0.8014, 0.0364], ["O", 0.387, 0.0016, 0.7038], ["O", 0.8897, 0.1885, 0.3013], ["O", 0.4753, 0.7194, 0.1495], ["Al", 0.3472, 0.9829, 0.2967], ["O", 0.5069, 0.1254, 0.524], ["O", 0.977, 0.384, 0.4128], ["Al", 0.728, 0.37, 0.6218], ["O", 0.2078, 0.376, 0.7491], ["O", 0.4755, 0.2642, 0.3736], ["O", 0.6727, 0.923, 0.1313], ["O", 0.7175, 0.7446, 0.7189], ["O", 0.7205, 0.1057, 0.9048], ["Zn", 0.9466, 0.9837, 0.5937], ["O", 0.7308, 0.1957, 0.1142], ["O", 0.7592, 0.5107, 0.5916], ["O", 0.3983, 0.2741, 0.8559], ["Al", 0.2118, 0.5337, 0.7458], ["O", 0.4176, 0.5722, 0.968], ["O", 0.3838, 0.4784, 0.304], ["Al", 0.052, 0.6227, 0.8886], ["O", 0.2223, 0.2505, 0.4889], ["Zn", 0.2706, 0.8188, 0.4517], ["O", 0.4772, 0.0027, 0.2207], ["O", 0.3395, 0.8304, 0.2984], ["Al", 0.9376, 0.7414, 0.5054], ["Zn", 0.2697, 0.5226, 0.0148], ["O", 0.0408, 0.0904, 0.5171], ["O", 0.6068, 0.839, 0.3755], ["O", 0.3215, 0.0737, 0.4173]]}, "run_times": ["r²SCAN and HSE06 on the channel's crystal in our DFT code (8 atoms): 8 s on 16 vCPUs (Intel Xeon).", "melt, quench and vibrations of the glass with PET-MAD, 6 runs (131 atoms): 1,614 to 3,721 s each on 4 vCPUs (AMD EPYC, Intel Xeon).", "r²SCAN relaxation of the glass in our DFT code, 6 runs (131 atoms): 210 to 598 s each on 16 vCPUs (AMD EPYC, Intel Xeon).", "levels of the glass in our DFT code, once with HSE06 and twice with dielectric-dependent PBE0, 6 runs (131 atoms): 362 to 764 s each on 16 vCPUs (AMD EPYC, Intel Xeon).", "melt and quench of the insulator on the channel with PET-MAD, 10 runs (302 atoms): 1,269 to 4,414 s each on 16 vCPUs (AMD EPYC).", "r²SCAN relaxation of the stack in our DFT code, 10 runs (398 atoms): 217 to 685 s each on 16 vCPUs (Intel Xeon)."]}